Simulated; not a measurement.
{"formula": "ScPdCuAu", "space_group": "I-4m2", "property": "relaxed structure and formation energy", "method": {"name": "r²SCAN", "program": "our DFT code", "known_error": "On alloys and other crystals with few anions or none in our tests, it missed measured formation enthalpies by 0.05 eV per atom and volumes by 1.5% on average. Its competing phases and elements may have used any of our builds. Put on one zero, their energies agreed within 0.13 meV per atom in nine of ten, but about one magnetic run in fifty ended in another state."}, "notes": ["A learned potential took the relaxation's first steps, and DFT finished it. No distortion of lower symmetry was looked for, except any that an order of spins or orbitals brings, so the crystal may be unstable against one.", "The values with spin–orbit coupling rest on a further run, with no atom moved. All the others leave it out. In our tests on six compounds, our DFT code and VASP differed by 0.01 eV per atom on average in the coupling's effect on the formation energy.", "The hull is built from a list of measured and predicted phases of these elements, in the same method. Most of those were relaxed by a learned potential and then loosely by DFT, which in a few left the potential's cell as it was.", "In our tests the cohesive energies of 22 transition metals missed by 0.4 eV per atom on average, and a compound carries its elements' errors in proportion.", "The states at the Fermi level are averaged over about 0.1 eV.", "The formation energy is relative to hcp Sc (ferromagnetic in r²SCAN, unlike the real metal; the moments lower that metal by about 40 meV per Sc atom), fcc Pd (ferromagnetic in r²SCAN, unlike the real metal; the moments lower that metal by about 10 meV per Pd atom), fcc Cu and fcc Au.", "Our list of phases has no other structure of this formula, so none was compared."], "structure": {"cell": {"a": 3.971, "c": 7.985}, "sites": [["Sc", "2a", 0, 0, 0], ["Pd", "2c", 0, 0.5, 0.25], ["Cu", "2b", 0, 0, 0.5], ["Au", "2d", 0, 0.5, 0.75]], "relaxed_in": "r²SCAN", "before_relaxation": {"source": "a calculated one from the Alexandria database", "space_group": "I-4m2", "cell": {"a": 4.003, "c": 8.103}, "sites": [["Sc", "2a", 0, 0, 0], ["Pd", "2c", 0, 0.5, 0.25], ["Cu", "2b", 0, 0, 0.5], ["Au", "2d", 0, 0.5, 0.75]]}}, "values": {"formation_energy_eV_per_atom": -0.624, "energy_above_hull_meV_per_atom": 68, "cohesive_energy_eV_per_atom": 4.49, "band_gap_eV": 0.0, "states_at_fermi_level_per_eV_per_atom": 0.38, "unenhanced_sommerfeld_coefficient_mJ_per_K2_per_mol_of_atoms": 0.89, "density_g_per_cm3": 10.86, "volume_Å3_per_atom": 15.74, "magnetic_order": "none", "formation_energy_with_spin_orbit_eV_per_atom": -0.638, "band_gap_with_spin_orbit_eV": 0.0, "states_at_fermi_level_with_spin_orbit_per_eV_per_atom": 0.39, "dimensions_of_bonding": 3, "is_polar": false, "nearest_neighbours_Å": {"Pd–Au": 2.81, "Sc–Cu": 2.81}, "neighbours": {"Sc": "4 Cu at 2.81 Å, 4 Pd at 2.82 Å and 4 Au at 2.82 Å [cuboctahedron]", "Pd": "4 Au at 2.81 Å, 4 Sc at 2.82 Å and 4 Cu at 2.82 Å [cuboctahedron]", "Cu": "4 Sc at 2.81 Å, 4 Pd at 2.82 Å and 4 Au at 2.82 Å [cuboctahedron]", "Au": "4 Pd at 2.81 Å, 4 Sc at 2.82 Å and 4 Cu at 2.82 Å [cuboctahedron]"}, "shortest_distances_of_other_pairs_Å": {"Sc–Sc": 3.97, "Pd–Pd": 3.97, "Cu–Cu": 3.97, "Au–Au": 3.97}, "lowest_mixture_of_other_formulas": [{"formula": "ScAu2", "space_group": "I4/mmm", "share_of_atoms": 0.375, "formation_energy_eV_per_atom": -0.874, "structure_is_from": "the Materials Project"}, {"formula": "Sc2Pd5Cu", "space_group": "Pbam", "share_of_atoms": 0.333, "formation_energy_eV_per_atom": -0.832, "structure_is_by_analogy": true}, {"formula": "ScPdCu4", "space_group": "F-43m", "share_of_atoms": 0.25, "formation_energy_eV_per_atom": -0.35, "structure_is_from": "OQMD"}, {"formula": "Cu", "share_of_atoms": 0.042}], "energy_above_that_mixture_meV_per_atom": 68}, "notes_on_the_results": {"notes": ["No lower state came from starting with parallel or opposed spins."]}, "run_times": {"relaxation_and_ground_state": ["The learned potential PET-MAD, first guess at the structure, which DFT may not use (4 atoms): 9 s on 4 vCPUs (AMD EPYC).", "Our DFT code, r²SCAN single point, 7 runs: from 6 s (4 atoms, 600 k-points, light settings) to 22 s (8 atoms, 300 k-points, spin-polarised, light settings) on 4 vCPUs (AMD EPYC), summing to 83 s.", "Our DFT code, r²SCAN single point (8 atoms, 300 k-points, spin-polarised, light settings): 12 s on 16 vCPUs (AMD EPYC).", "Our DFT code, r²SCAN relaxation (4 atoms, 600 k-points, 6 steps): 14 s on 4 vCPUs (AMD EPYC).", "Our DFT code, r²SCAN relaxation (4 atoms, 3,456 k-points, 5 steps): 17 s on 16 vCPUs (AMD EPYC).", "Our DFT code, r²SCAN single point with band energies (4 atoms, 800 k-points, bands at 301 k-points): 18 s on 4 vCPUs (AMD EPYC).", "Our DFT code, r²SCAN single point with density of states (4 atoms, 2,000 k-points): 18 s on 4 vCPUs (AMD EPYC).", "Our DFT code, r²SCAN+SOC single point with density of states (4 atoms, 2,000 k-points): 18 s on 16 vCPUs (AMD EPYC).", "Together these used 22 vCPU-minutes."]}}